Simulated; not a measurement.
{"formula": "Ag3Ga8Al2", "space_group": "C2/m", "property": "plasma frequency and Fermi velocity", "method": {"name": "r²SCAN", "program": "The DFT code and BoltzTraP2 26.3.1", "known_error": "In our tests on 28 metals, its plasma frequencies missed the measured ones by 13% in the median and were mostly too high, most of all in the magnets Fe and FeSn, at 1.7 and 2.6 times the measured."}, "notes": ["BoltzTraP2 interpolated the bands from 5083 irreducible k-points. The sums over the Fermi surface are at 300 K, without spin–orbit coupling. The plasma frequency is Drude's, unscreened. All electrons are taken to have one mean free path λ, which isn't calculated. Correlations that make electrons heavier are left out."], "values": {"plasma_frequency_eV": 5.69, "rms_fermi_velocity_1e5_m_per_s": 8.34, "resistivity_times_mean_free_path_1e-16_ohm_m2": 13.6, "lowest_plasma_frequency_eV": 5.09, "highest_plasma_frequency_eV": 6.46, "resistivity_times_mean_free_path_along_best_axis_1e-16_ohm_m2": 11.0, "resistivity_times_mean_free_path_along_worst_axis_1e-16_ohm_m2": 15.5}, "structure": {"cell": {"a": 12.413, "b": 8.525, "c": 4.48, "beta": 91.25}, "sites": [["Ag", "2a", 0, 0, 0], ["Ag", "4h", 0, 0.2185, 0.5], ["Ga", "4i", 0.1643, 0, 0.5825], ["Ga", "4i", 0.4379, 0, 0.7426], ["Ga", "8j", 0.1524, 0.2218, 0.0652], ["Al", "4i", 0.3251, 0, 0.2319]], "relaxed_in": "r²SCAN", "starting_structure": "a calculated one from the Alexandria database"}, "ground_state": {"method": "r²SCAN", "program": "dft", "energy_above_hull_meV_per_atom": 123, "magnetic_order": "none"}, "notes_on_the_results": {"notes": ["The plasma frequency is 6.46 eV at 20° from a, 5.44 along b and 5.09 at 20° from the normal to the ab plane, with a root mean square of 5.69. On their own k-mesh, these sums have 0.32 states per eV and atom at the Fermi level.", "The resistivity times λ is 11.0 × 10⁻¹⁶ Ω m² at 4° from [10−1] and 15.5 across that direction, with a harmonic mean of 13.6."]}, "run_times": {"this_property": ["r²SCAN single point with band energies, 13 runs (13 atoms, 224 k-points): from 19 s (bands at 97 k-points) to 49 s (bands at 1,271 k-points) on 16 vCPUs (AMD EPYC), summing to 6.2 min.", "BoltzTraP2, band interpolation and Boltzmann transport, 4 runs (13 atoms): from 8 s (6 bands, 97 irreducible k-points) to 19 s (7 bands, 1,846 irreducible k-points) on 4 vCPUs (Intel Xeon), summing to 47 s.", "BoltzTraP2, band interpolation and Boltzmann transport (13 atoms, 7 bands, 5,083 irreducible k-points): 65 s on 32 vCPUs (Intel Xeon).", "Together these used 2.3 vCPU-hours."]}}